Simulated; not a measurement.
{"formula": "ErMnGe", "space_group": "Pnma", "property": "electric field gradients and quadrupole couplings", "method": {"name": "r²SCAN", "program": "our DFT code", "known_error": "In our tests on 74 crystals, none a known magnet or with a U, 83 quadrupole couplings lay typically 10% from the measured ones, but small ones can be far off, and in four salts with nearly degenerate d orbitals Fe's Mössbauer splittings were mostly 1.6 to 3 times too large."}, "notes": ["The gradients are for atoms at rest. Vzz is the tensor's principal value of largest size. A coupling is the size of eQVzz/h, for the isotope's tabulated quadrupole moment Q (Stone, IAEA, INDC(NDS)-0833, 2021).", "The gradients are those of the magnetic state, whose order, uneven filling of the orbitals or slight distortion can give a site a gradient or an asymmetry that the structure's symmetry forbids. Where it makes a site's atoms differ, the largest is given. An NQR line leaves out the hyperfine field of that order, which would split it.", "In our tests on five metals of lanthanides with 4f in the core, each relaxed in both codes, our DFT code's and VASP's gradients at atoms other than the lanthanide and Pt differed by up to a quarter, and small ones and their asymmetries by more.", "Any hyperfine field from the 4f moments of Er is left out.", "The remaining notes are on the crystal's structure and ground state.", "Er is calculated as trivalent, with its 4f electrons held in the core, so their moment and levels are left out. Its PAW file is pslibrary's, regenerated with an added f projector that was set by agreement with VASP.", "A non-collinear magnetic order, of which none was calculated, may be lower.", "r²SCAN can give a metal moments that are too large, or that the real one lacks, and can choose the wrong order.", "r²SCAN's large moments on Mn made several metals' volumes over 5% too large in our tests."], "caution": "Some of these results are doubtful; see the notes after them.", "structure": {"cell": {"a": 6.961, "b": 4.101, "c": 8.107}, "sites": [["Er", "4c", 0.0249, 0.25, 0.1814], ["Mn", "4c", 0.1418, 0.25, 0.5621], ["Ge", "4c", 0.2709, 0.25, 0.8802]], "relaxed_in": "r²SCAN", "starting_structure": "a measured one from the Crystallography Open Database"}, "values": {"sites": {"Er": {"Vzz_1e21_V_per_m2": null}, "Mn": {"Vzz_1e21_V_per_m2": 1.85, "asymmetry": 0.48, "Vzz_axis": "at 89° to its shortest bond (to Ge)", "isotope": "55Mn", "quadrupole_coupling_size_MHz": 14.7, "highest_NQR_line_MHz": 4.24}, "Ge": {"Vzz_1e21_V_per_m2": 4.87, "asymmetry": 0.27, "isotope": "73Ge", "quadrupole_coupling_size_MHz": 23.1, "highest_NQR_line_MHz": 3.82}}}, "ground_state": {"method": "r²SCAN", "program": "our DFT code", "energy_above_hull_meV_per_atom": 0, "magnetic_order_without_4f_moments": "antiferromagnetic"}, "notes_on_the_results": {"notes": ["In 10²¹ V/m², Vzz comes out as −3.19 (asymmetry 0.21) at Er. That isn't given as a value, since the 4f electrons are frozen as a round shell, which leaves out their own gradient.", "By Löwdin's projections, Mn's d orbitals hold 5.55 electrons, and dxy + dx²−y² − (dxz + dyz)/2 − dz² is +0.10, with z along the axis of Vzz. These counts move charge from anions to cations, so they compare only between sites with like neighbours, and to about 0.03 electron. A positive imbalance makes Vzz more positive, but uneven p orbitals, which aren't counted, often outweigh it.", "At Ge, a coarser mesh of k-points may change the gradient by up to a quarter, or by 0.04 × 10²¹ V/m² where it is small."]}, "run_times": {"this_property": ["Our DFT code, r²SCAN single point with electric field gradients, 2 runs (12 atoms, spin-polarised): 76 s (360 k-points) and 2.4 min (840 k-points) on 16 vCPUs (AMD EPYC).", "Our DFT code, r²SCAN single point (12 atoms, 360 k-points, spin-polarised): 1.8 min on 16 vCPUs (AMD EPYC).", "Together these used 87 vCPU-minutes."]}}